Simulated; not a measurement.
{"formula": "Ca4Rh", "space_group": "Cmce", "property": "optical response and colour of a metal", "method": {"name": "r²SCAN+rVV10", "program": "dft", "known_error": "In our tests on 21 metals, its reflectance near 633 nm missed the measured one by 4 percentage points in the median, but by 19 to 28 in copper, TiN and AuAl₂, and in an earlier test by 38 in VN."}, "notes": ["The spectrum is that of independent particles, without local fields or spin–orbit coupling. The free electrons' damping isn't calculated, but taken as 0.1 eV. The transitions between bands are smeared by 0.1 eV, and their lifetimes, which would smooth peaks and dips, are left out.", "A reflectance is a flat surface's at normal incidence, and the colour is that of its mirror reflection in daylight. They and ε are means over polarisations. The film is free-standing and has that mean ε, and the sunlight is AM1.5G. The sphere is far smaller than the wavelength, and a value for a range is a mean over photon energy.", "Local fields would change ε most for light polarised perpendicular to its layers.", "The lowest plasmon is taken as the first energy at which ε₁ rises through zero with an ε₂ under 2, or under 5 if that zero is sharp. The strongest peak of energy loss can lie far higher. Over 8 eV ε₁ often grazes zero, so the plasmon can be many eV wide, and another zero could have counted. Its energy hasn't been tested against measurement."], "values": {"unscreened_plasma_energy_of_free_electrons_eV": 3.19, "least_unscreened_plasma_energy_over_polarisations_eV": 3.06, "polarisation_of_plasmon_and_onset": "none, as they are those of the mean ε", "lowest_plasmon_eV": 9.45, "interband_onset_eV": null, "reflectance_percent": {"450 nm": 47, "550 nm": 54, "633 nm": 62, "650 nm": 64}, "permittivity_at_633_nm": {"ε1": -6.1, "ε2": 6.1}, "interband_ε2": {"0.5 eV": 81, "0.75 eV": 43, "1 eV": 24, "1.25 eV": 15, "1.5 eV": 9.2, "2 eV": 5.9, "3 eV": 3.9, "5 eV": 2.2}, "plasmonic_quality_−ε1/ε2_at_633_nm": 1.0, "colour_CIELAB": {"L*": 79, "a*": 3, "b*": 7, "C*": 8}, "sunlight_absorbed_by_an_opaque_piece_percent": 35, "daylight_through_a_10_nm_film_percent": 54, "width_of_hyperbolic_range_eV": 0.0, "absorption_of_a_small_sphere_in_water_um2_per_um3": {"400 to 700 nm": 50, "700 to 1350 nm": 7.2}, "mean_interband_ε2_from_800_to_2500_nm": 31}, "structure": {"cell": {"a": 7.911, "b": 13.605, "c": 6.525}, "sites": [["Ca", "8e", 0.25, 0.0803, 0.25], ["Ca", "8f", 0, 0.1639, 0.7625], ["Rh", "4a", 0, 0, 0]], "relaxed_in": "r²SCAN+rVV10", "starting_structure": "a calculated one from the Alexandria database"}, "ground_state": {"method": "r²SCAN+rVV10", "program": "dft", "energy_above_hull_meV_per_atom": 37, "magnetic_order": "none"}, "notes_on_the_results": {"notes": ["The free electrons' plasma energy is 3.19 eV (3.1 along a, 3.3 along b and 3.2 along c). The mean ε₁ first rises through zero at 4.82 eV, but with an ε₂ of 2.1 that is too damped to count as a plasmon. With such a loss a zero counts only if its width is under a fifth of its energy, and this one's width is 3.32 eV. The lowest zero that is sharp, or has little loss, is the plasmon at 9.45 eV. By axis, the lowest plasmons are: 4.64 eV along a, none under 8 eV (a zero at 4.83 eV is too damped) along b and none under 8 eV (a zero at 5.05 eV is too damped) along c.", "Up to 8 eV, the mean ε₂ of the transitions between bands has a local peak of 2.8 at 5.4 eV. It is already over 1 at 0.3 eV, the lowest energy that is looked at, so no onset is given. A clear window, in which it stays under 1 just above the plasmon, is looked for only where the plasmon lies under 5 eV.", "At 633 nm, depending on the polarisation, it reflects 62% along a, 65% along b and 59% along c, a contrast of 7 points by the unrounded values.", "Between 0.5 and 5 eV, a small sphere of it in water absorbs with its most prominent peak at 3.72 eV, where its cross-section for each volume is 94 μm² per μm³ and ε is −1.7 + 2.7i for the polarisation that absorbs most. The sphere's plasmon needs ε₁ near −3.5 and a small ε₂.", "From 4.65 eV to 5.04 eV, ε₁ is negative for one polarisation and positive for another, and that is the widest of several such stretches. But to count as hyperbolic it has to be larger in size than ε₂ in both, and no such range is 0.05 eV wide. Within that stretch it comes nearest at 4.80 eV, where ε is 0.20 + 2.2i along a, −0.07 + 2.0i along b and −0.20 + 2.1i along c."]}, "run_times": {"this_property": ["r²SCAN+rVV10 single point with independent-particle optics (10 atoms, 192 k-points, 48-point k-mesh for the optics, 201 bands, k·p interpolation between the k-points): 34 s on 16 vCPUs (AMD EPYC)."]}}